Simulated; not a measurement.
{"formula": "K4Nb2O7", "space_group": "C2/m", "property": "relaxed structure and formation energy", "method": {"name": "r²SCAN", "program": "dft", "known_error": "On oxides and halides in our tests, it missed measured formation enthalpies by 0.07 eV per atom and volumes by 1% on average. Its competing phases and elements may have used any of our builds. Put on one zero, their energies agreed within 0.13 meV per atom in nine of ten, but about one magnetic run in fifty ended in another state."}, "notes": ["A learned potential took the relaxation's first steps, and DFT finished it. No distortion of lower symmetry was looked for, except any that an order of spins or orbitals brings, so the crystal may be unstable against one.", "The hull is built from a list of measured and predicted phases of these elements, in the same method. Most of those were relaxed by a learned potential and then loosely by DFT, which in a few left the potential's cell as it was.", "In our tests the cohesive energies of 22 transition metals missed by 0.4 eV per atom on average, and a compound carries its elements' errors in proportion.", "A label such as K1 counts that element's sites, in the structure's order.", "The formation energy is relative to bcc K, bcc Nb and O₂ molecules.", "Our list of phases has no other structure of this formula, so none was compared.", "In a wide-gap oxide of Ti, V, Nb, Ta, Mo or W, the gap in r²SCAN is typically 0 to 15% below the measured edge of absorption, by our tests."], "values": {"formation_energy_eV_per_atom": -2.488, "energy_above_hull_meV_per_atom": 53, "cohesive_energy_eV_per_atom": 5.27, "band_gap_eV": 4.61, "gap_is_direct": true, "least_direct_gap_eV": 4.61, "density_g_per_cm3": 2.98, "volume_Å3_per_atom": 19.48, "magnetic_order": "none", "dimensions_of_bonding": 3, "is_polar": false, "nearest_neighbours_Å": {"Nb–O": 1.82, "K–O": 2.58}, "neighbours": {"K1": "8 O (2 at 2.58, 4 at 3.14 and 2 at 3.20 Å, the nearest two 180° apart) [KO₈ hexagonal bipyramid]", "K2": "6 O (4 at 2.61 and 2 at 3.24 Å) [KO₆ octahedron, uneven bonds, angles 83 to 97°]", "K3": "8 O at 2.72 to 3.47 Å [2 more O at 3.68 Å]", "Nb": "4 O (3 at 1.82 and 1 at 1.95 Å) [NbO₄ tetrahedron, angles 106 to 115°]", "O1": "2 Nb at 1.95 Å (180° apart) and 4 K (2 at 3.20 and 2 at 3.30 Å)", "O2": "1 Nb at 1.82 Å and 5 K (1 at 2.58 and 4 at 3.24 to 3.47 Å)", "O3": "1 Nb at 1.82 Å and 4 K at 2.61 to 3.14 Å"}, "shortest_distances_of_other_pairs_Å": {"K–Nb": 3.54, "K–K": 3.68, "Nb–Nb": 3.9}, "lowest_mixture_of_other_formulas": [{"formula": "K3NbO4", "space_group": "P-1", "share_of_atoms": 0.615, "formation_energy_eV_per_atom": -2.393, "structure_is_by_analogy": true}, {"formula": "KNbO3", "space_group": "R3m", "share_of_atoms": 0.385, "formation_energy_eV_per_atom": -2.777, "structure_is_from": "the Materials Project"}], "energy_above_that_mixture_meV_per_atom": 53}, "structure": {"cell": {"a": 10.902, "b": 6.399, "c": 7.361, "beta": 99.61}, "sites": [["K", "2a", 0, 0, 0], ["K", "2c", 0, 0, 0.5], ["K", "4i", 0.3145, 0, 0.3121], ["Nb", "4i", 0.3579, 0, 0.8], ["O", "2b", 0, 0.5, 0], ["O", "4i", 0.206, 0, 0.8724], ["O", "8j", 0.1256, 0.2691, 0.3379]], "relaxed_in": "r²SCAN", "before_relaxation": {"source": "a calculated one, made by putting other elements into a structure from the Materials Project or the Crystallography Open Database and relaxing it with the learned potential PET-OMat", "space_group": "C2/m", "cell": {"a": 10.981, "b": 6.534, "c": 7.602, "beta": 99.11}, "sites": [["K", "2a", 0, 0, 0], ["K", "2c", 0, 0, 0.5], ["K", "4i", 0.3124, 0, 0.3219], ["Nb", "4i", 0.3599, 0, 0.8013], ["O", "2b", 0, 0.5, 0], ["O", "4i", 0.205, 0, 0.8669], ["O", "8j", 0.1231, 0.2703, 0.3354]]}}, "notes_on_the_results": {"notes": ["Through its 4 O, Nb shares a corner with 1 Nb (Nb–O–Nb 180°). That count leaves out K.", "The relaxed crystal is itself among the listed phases, one built by analogy with a form of K₄V₂O₇.", "No moments survive from a start with parallel spins.", "The band gap is direct, at Γ."]}, "run_times": {"relaxation_and_ground_state": ["The learned potential PET-MAD, first guess at the structure, which DFT may not use (13 atoms): 14 s on 4 vCPUs (AMD EPYC).", "r²SCAN single point, 2 runs (13 atoms): 8 s (48 k-points, spin-polarised) and 9 s (180 k-points) on 4 vCPUs (AMD EPYC).", "r²SCAN relaxation (13 atoms, 48 k-points, 6 steps): 10 s on 16 vCPUs (AMD EPYC).", "r²SCAN single point with band energies, 2 runs (13 atoms, 36 k-points): 5 s (bands at 5 k-points) and 14 s (bands at 90 k-points) on 4 vCPUs.", "Together these used 6.0 vCPU-minutes."]}}